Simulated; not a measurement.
{"fragment": "SiFN(CH3)2", "formula": "SiC2H6NF", "face": "HfSi(210)", "about": "Part of a network of reactions for the thermal atomic layer deposition of HfSi on itself. The slab was cut from the crystal at rev-vdW-DF2's lattice (a = 6.878, b = 3.778, c = 5.234 Å), and is 6.0 Å thick, with its lowest 42% of atoms held and Si outermost. In rev-vdW-DF2 it had the lowest surface energy of 39 endings of 9 low-index faces that aren't polar, each in its smallest cell, at chemical potentials midway between those of the film's equilibria with its two neighbouring solids. In rev-vdW-DF2's tests of this slab with Cl, CO and an adatom, a finer k-mesh than the energies' moved an energy of adsorption by up to 0.004 eV (0.2%), a wider cell (where the site was the same) by 0.009 eV (0.5%), and more held layers by 0.07 eV (4.1%), where the percentages are of those energies' mean size.", "method": "Plane-wave PAW DFT. rev-vdW-DF2 made the structures and vibrations, from starts that learned potentials proposed, and r²SCAN+rVV10, optB88-vdW and RPBE are single points on those structures. optB88-vdW is close kin to rev-vdW-DF2, so their agreement shows little, and RPBE has no dispersion, so it binds large fragments too weakly. A star marks what is adsorbed. Each fragment is alone in its cell on a clean face, where a film that grows is crowded and rough. Energies are electronic, with no zero-point energy unless they say so. The slab is Hf24Si24, with its lowest 20 atoms held, in a cell of 1.07 nm² by 22.5 Å, with a dipole correction. Its k-mesh is 2×2 shifted for structures and 3×3 for energies, which are extrapolated from a Gaussian smearing of 0.2 eV. Each energy had a search for lower electronic states. rev-vdW-DF2's also tested for a magnet, and the other methods have spin only where it found one. Free molecules and solids were relaxed in rev-vdW-DF2 too, in cells and meshes of their own, and each method has one cutoff for them and the slab. Atoms count as bonded within 1.22 times the sum of their covalent radii plus 0.1 Å, and hollows of different stacking aren't told apart. Wavenumbers are with the slab held still, so by the reduced mass the stretch of a bond to one of its atoms is too low, by up to about half where that atom is much the lighter.", "search": "The learned potential PET-MAD relaxed 112 starts, which were made by docking it at random sites. It then tried 96 changes to the lowest. Another learned potential relaxed 144 more starts. DFT relaxed 4 of the proposed structures.", "known_errors": ["Against 9 binding energies of H, O and small molecules on Ru, Rh and Ir, derived from measurements, the mean absolute error was 0.33 eV (29% of the mean size) in rev-vdW-DF2, 0.49 (43%) in r²SCAN+rVV10, 0.33 (29%) in optB88-vdW and 0.29 (25%) in RPBE. In rev-vdW-DF2, all of them were too strong. RPBE's error is mostly that of NH₃ and two alkanes, which it binds too weakly or not at all. In rev-vdW-DF2, 7 differences between them of over 0.2 eV (0.61 on average) were 25% off, and 100% had the right sign. So rev-vdW-DF2 missed our pass mark (0.2 eV and 25%, with differences under 50% off and 85% right in sign). Trends between faces are barely tested. No measured case had a halogen, a precursor or a large ligand, or was on Mo or a compound.", "A random 75 early fragments were searched again, about three times as hard and from another seed. In rev-vdW-DF2 that found a state over 0.1 eV lower (3% of a mean formation energy) in 6 of them, by at most 0.8 eV. The larger ones among them had had about 50 to 65 starts on PET-MAD, where later ones have 112."], "first_starts_that_became_something_else_on_PET-MAD": {"SiN(CH3)2* + F*": 2}, "formation_energy_eV": {"reaction": "2 CH4(g) + NH3(g) + SiH4(g) + HF(g) → SiFN(CH3)2* + 5 H2(g)", "rev-vdW-DF2": -1.06, "r²SCAN+rVV10": -0.9, "optB88-vdW": -1.13, "RPBE": 0.55, "range": "1.68 eV, 185% of their mean size (0.23 eV without RPBE)", "signs": "differ, but only by RPBE's"}, "in_rev-vdW-DF2": {"bonded": "N to 1 Hf; Si to 2 Hf and 1 Si", "bonds_to_the_slab_Å": {"N5–Hf(s)": [2.35], "Si10–Si(s)": [2.44], "Si10–Hf(s)": [2.61, 2.99]}, "own_bonds_Å": {"C1–N5": 1.49, "N5–C6": 1.49, "N5–Si10": 1.85, "Si10–F11": 1.64}, "bader_charge_e": -0.4, "bader_charges_e": {"C1": 0.28, "N5": -1.41, "C6": 0.28, "Si10": 1.22, "F11": -0.87}, "work_function_eV": {"clean": 4.4, "with_it": 4.18}, "d_band_centre_of_the_bonded_atoms_when_clean_eV": 1.42, "largest_move_of_a_slab_atom_Å": 0.15, "wavenumbers_cm-1": "72 87 93 142 179 184 198 221 234 269 315 385 470 555 768 886 1008 1076 1091 1137 1208 1383 1410 1422 1433 1441 1450 2901 2919 2967 2982 3009 3015", "poses_and_their_eV_above_it_on_the_structures_mesh": [["N to 1 Hf; Si to 2 Hf and 1 Si", 0.0], ["N to 1 Hf; Si to 2 Hf and 1 Si", 0.18], ["N to 1 Hf; Si to 2 Hf and 1 Si", 0.24]], "structure_Å": "C1 0.00 0.00 2.80; H2 1.01 0.43 2.87; H3 -0.42 -0.12 3.81; H4 0.07 -0.99 2.33; N5 -0.86 0.89 1.98; C6 -0.94 2.22 2.64; H7 -1.64 2.87 2.11; H8 0.06 2.70 2.63; H9 -1.27 2.11 3.69; Si10 -2.52 0.22 1.53; F11 -2.92 -0.55 2.93; Hf(s) -0.23 0.84 -0.28; Hf(s) -3.57 0.61 -0.83; Si(s) -1.85 -1.49 -0.07"}, "run_times": ["a search for a fragment's poses with the learned potential PET-MAD (59 atoms): 338 s on 16 vCPUs (AMD EPYC).", "relaxations with a learned potential, and not DFT (59 atoms): 23 s on one shared H100.", "rev-vdW-DF2 relaxation of a slab, 5 runs (48 to 59 atoms): 69 to 145 s each on 16 vCPUs (AMD EPYC, Intel Xeon).", "rev-vdW-DF2 single point on a slab, with a search for lower electronic states, 3 runs (48 to 59 atoms): 25 to 248 s each on 16 vCPUs (AMD EPYC, Intel Xeon).", "r²SCAN+rVV10 single point on a slab, with a search for lower electronic states, 2 runs (48 to 59 atoms): 90 to 134 s each on 16 vCPUs (AMD EPYC).", "optB88-vdW single point on a slab, with a search for lower electronic states, 2 runs (48 to 59 atoms): 37 to 50 s each on 16 vCPUs (AMD EPYC).", "RPBE single point on a slab, with a search for lower electronic states, 2 runs (48 to 59 atoms): 24 to 34 s each on 16 vCPUs (AMD EPYC).", "rev-vdW-DF2 force constants of an adsorbate by finite differences in the DFT code, 2 runs (59 atoms): 389 to 742 s each on 16 vCPUs (AMD EPYC, Intel Xeon)."]}